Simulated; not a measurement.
{"material": "amorphous Si₇₁H₁₆N₁₃ at 2.346 g/cm³", "family": "covalent amorphous films", "design": {"base": "Si", "second": "N", "second_percent": 13, "third": "H", "third_percent": 16, "fourth": null, "fourth_percent": 0, "packing": 99}, "nominal_atomic_percent": {"H": 16.0, "N": 13.0, "Si": 71.0}, "method": "Learned potentials (NEPs) cooled 6 melts of about 112 atoms (starting temperature 2700 to 3200 K) at 6 to 28 K/ps, at the design's density. Of several coolings of each, the amorphous one of lowest energy was annealed by the learned potential PET-MAD. The amorphous ones were 6 from NEP89. r²SCAN+rVV10 then relaxed each glass's atoms at 0 K. Springs hindered gas molecules from forming while it was hot, and where there is Si they also hinder any O from bonding to C or H. The density is an input. So fast a quench leaves far more dangling bonds than a real film has, and the composition may really crystallise or unmix. VASP then calculated the cells in r²SCAN+rVV10 at one k-point, without spin. A cell counts as relaxed if no force is over 0.15 eV/Å. A learned potential proposes how the ions follow a strain or a field, and directions in which it slides are pinned. That can leave one cell's modulus a fifth too high. The moduli are Voigt's averages, an upper bound. Neighbours are counted within 0.4 Å of the sum of their covalent radii but not across four-membered rings, and their means are over the atoms other than hydrogen. The mean bond length averages each kind of bond's median, and leaves out bonds to hydrogen. The formation energy is from the elements' crystals and molecules, whose runs had their own cutoff and k-meshes, with no correction. The electrons' responses are plain r²SCAN's. The spectrum is of independent electrons on a finer mesh, with the empty bands raised by HSE06's shift. The index is at 633 nm, from ε∞ in a finite field, with that spectrum's dispersion. A defect's absorption can pull a cell's index below √ε∞.", "check_against_measurements": {"summary": "Against measurements on deposited films, at their measured densities, this method's mean error, and its root-mean-square error in a change, were: Young's modulus 15% high and 31% (9 cases, and 4 with no value); index 31% high and 76% (10 cases, and 7 with no value); dielectric constant κ 4% low and 23% (13 cases, and 1 with no value). Over amorphous materials of all sorts, they were 1% high and 2% for 50 bond lengths, and 1% high and 13% for 53 coordination numbers. The index did no better than predicting no change. No formation energy or thermal conductivity was compared.", "properties": {"Young's modulus": {"bar": "missed, with an error in a change of 31%, against a bar of 22% and 143% for predicting no change", "least_change_taken_as_resolved": "37%"}, "dielectric constant κ": {"bar": "missed, with an error in a change of 23%, against a bar of 15% and 40% for predicting no change", "least_change_taken_as_resolved": "27%"}, "mean bond length": {"bar": "missed, with an error in a change of 2.7% among films, against a bar of 2% and 22% for predicting no change", "least_change_taken_as_resolved": "4%"}, "mean coordination number": {"bar": "missed, with an error in a change of 13% (15% among films), against a bar of 10% and 69% for predicting no change", "least_change_taken_as_resolved": "17%"}}, "failed": {"refractive index": "an error in a change of 76%, against a bar of 3.5% and 18% for predicting no change"}}, "density_g_per_cm3": {"mean": 2.346, "standard_error": 0.0, "cells": 6}, "youngs_modulus_gpa": {"mean": 112.053, "standard_error": 3.516, "cells": 6}, "refractive_index": {"mean": 3.747, "standard_error": 0.043, "cells": 3}, "static_dielectric_constant": {"mean": 13.534, "standard_error": 0.951, "cells": 3}, "mean_coordination": {"mean": 3.84, "standard_error": 0.004, "cells": 6}, "mean_bond_length_angstrom": {"mean": 2.2, "standard_error": 0.004, "cells": 6}, "formation_energy_ev_per_atom": {"mean": -0.026, "standard_error": 0.008, "cells": 6}, "pressure_gpa": {"mean": 1.94, "standard_error": 0.202, "cells": 6}, "reuss_lower_bound_on_youngs_modulus_gpa": 109.449, "neighbours": {"H": {"N": {"number": 0.103, "median_distance_angstrom": 1.018}, "Si": {"number": 0.907, "median_distance_angstrom": 1.49}}, "N": {"H": {"number": 0.126, "median_distance_angstrom": 1.018}, "Si": {"number": 2.897, "median_distance_angstrom": 1.745}}, "Si": {"H": {"number": 0.204, "median_distance_angstrom": 1.49}, "N": {"number": 0.529, "median_distance_angstrom": 1.745}, "Si": {"number": 3.256, "median_distance_angstrom": 2.348}}}, "notes_on_the_results": {"remarks": ["Cell 2 gave no response to a field. Its ε∞ was very uneven or far too large, as a level in the gap can make it, and is left out.", "HSE06's highest filled and lowest empty levels at Γ, which may be a defect's, lie 1.36, 0.48, 0.71, 0.64 eV apart in the cells. It puts the six levels on each side of the gap 0.40 eV further apart, on average, than r²SCAN does.", "The cells' own indices are 3.826, 3.750, 3.672.", "These cells' mean spectrum absorbs at the index's wavelength (α is about 100,000 cm⁻¹), so that figure is the real part."]}, "run_times": ["melt and quenches on learned NEPs in LAMMPS, and an anneal on PET-MAD-S 1.6, 6 runs (110 to 116 atoms): 2,909 to 6,632 s each on 4 vCPUs (AMD EPYC, Intel Xeon).", "r²SCAN+rVV10 relaxation in VASP, 6 runs (110 to 116 atoms): 461 to 898 s each on 16 vCPUs (AMD EPYC, Intel Xeon).", "r²SCAN response to a field in VASP, 4 runs (110 to 116 atoms): 769 to 3,174 s each on 16 vCPUs (AMD EPYC, Intel Xeon).", "r²SCAN+rVV10 force constants in VASP, 4 runs (110 to 116 atoms): 926 to 1,084 s each on 16 vCPUs (AMD EPYC).", "r²SCAN+rVV10 elastic constants in VASP, 6 runs (110 to 116 atoms): 1,060 to 3,581 s each on 16 vCPUs (AMD EPYC).", "HSE06 levels in VASP, 4 runs (110 to 116 atoms): 128 to 179 s each on 16 vCPUs (AMD EPYC, Intel Xeon).", "r²SCAN optical spectrum in VASP, 4 runs (110 to 116 atoms): 423 to 787 s each on 16 vCPUs (AMD EPYC, Intel Xeon).", "r²SCAN response to a field in VASP (again, by damped steps, as the Born charges had missed their sum rule) (110 atoms): 7,096 s on 16 vCPUs (AMD EPYC)."]}